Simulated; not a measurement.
{"formula": "K3SeBrF6", "space_group": "P4/mbm", "property": "relaxed structure and formation energy", "method": {"name": "r²SCAN", "program": "dft", "known_error": "On oxides and halides in our tests, it missed measured formation enthalpies by 0.07 eV per atom and volumes by 1% on average. Its competing phases and elements may have used any of our builds. Put on one zero, their energies agreed within 0.13 meV per atom in nine of ten, but about one magnetic run in fifty ended in another state."}, "notes": ["A learned potential took the relaxation's first steps, and DFT finished it. No distortion of lower symmetry was looked for, except any that an order of spins or orbitals brings, so the crystal may be unstable against one.", "The hull is built from a list of measured and predicted phases of these elements, in the same method. Most of those were relaxed by a learned potential and then loosely by DFT, which in a few left the potential's cell as it was.", "A label such as K1 counts that element's sites, in the structure's order.", "The formation energy is relative to bcc K, trigonal Se, solid Br₂ and F₂ molecules.", "Our list of phases has no other structure of this formula, so none was compared.", "The gap of a halide in r²SCAN is typically 25 to 35% too narrow, by our tests."], "values": {"formation_energy_eV_per_atom": -2.272, "energy_above_hull_meV_per_atom": 51, "cohesive_energy_eV_per_atom": 3.33, "band_gap_eV": 4.49, "gap_is_direct": false, "least_direct_gap_eV": 4.57, "density_g_per_cm3": 3.03, "volume_Å3_per_atom": 19.44, "magnetic_order": "none", "dimensions_of_bonding": 3, "is_polar": false, "nearest_neighbours_Å": {"Se–F": 1.94, "K–F": 2.86, "K–Br": 3.06}, "neighbours": {"K1": "2 Br at 3.06 Å and 4 F at 3.12 Å [KBr₂F₄ octahedron; 8 more F at 3.67 Å]", "K2": "8 F (4 at 2.86, 2 at 3.06 and 2 at 3.10 Å) and 2 Br at 3.12 Å", "Se": "6 F (2 at 1.94 and 4 at 1.96 Å) [SeF₆ octahedron, angles 86 to 94°]", "Br": "6 K (2 at 3.06 and 4 at 3.12 Å)", "F1": "1 Se at 1.94 Å and 4 K (2 at 3.06 and 2 at 3.12 Å)", "F2": "1 Se at 1.96 Å and 3 K (2 at 2.86 and 1 at 3.10 Å)"}, "shortest_distances_of_other_pairs_Å": {"K–K": 3.89}, "lowest_mixture_of_other_formulas": [{"formula": "KSeF5", "space_group": "Pnma", "share_of_atoms": 0.636, "formation_energy_eV_per_atom": -2.245, "structure_is_by_analogy": true}, {"formula": "KBr", "space_group": "Fm-3m", "share_of_atoms": 0.182, "formation_energy_eV_per_atom": -1.988, "structure_is_from": "the Materials Project"}, {"formula": "KF", "space_group": "Fm-3m", "share_of_atoms": 0.182, "formation_energy_eV_per_atom": -2.929, "structure_is_from": "the Materials Project"}], "energy_above_that_mixture_meV_per_atom": 51}, "structure": {"cell": {"a": 8.358, "c": 6.123}, "sites": [["K", "2a", 0, 0, 0], ["K", "4h", 0.1647, 0.6647, 0.5], ["Se", "2d", 0, 0.5, 0], ["Br", "2b", 0, 0, 0.5], ["F", "4g", 0.1643, 0.6643, 0], ["F", "8k", 0.3877, 0.8877, 0.2346]], "relaxed_in": "r²SCAN", "before_relaxation": {"source": "a calculated one from the Open Quantum Materials Database", "space_group": "P4/mbm", "cell": {"a": 7.974, "c": 5.89}, "sites": [["K", "2a", 0, 0, 0], ["K", "4h", 0.1692, 0.6692, 0.5], ["Se", "2d", 0, 0.5, 0], ["Br", "2b", 0, 0, 0.5], ["F", "4g", 0.1727, 0.6727, 0], ["F", "8k", 0.3808, 0.8808, 0.2429]]}}, "notes_on_the_results": {"notes": ["No moments survive from a start with parallel spins.", "The band gap is indirect, from Z to M. The least direct gap lies at M."]}, "run_times": {"relaxation_and_ground_state": ["The learned potential PET-MAD, first guess at the structure, which DFT may not use (22 atoms): 10 s on 4 vCPUs (AMD EPYC).", "r²SCAN single point, 2 runs (22 atoms): 26 s (96 k-points) and 36 s (24 k-points, spin-polarised) on 4 vCPUs (Intel Xeon).", "r²SCAN relaxation (22 atoms, 24 k-points, 5 steps): 30 s on 4 vCPUs (Intel Xeon).", "r²SCAN single point with band energies, 3 runs (22 atoms, 24 k-points): from 9 s (bands at 23 k-points) to 22 s (bands at 59 k-points) on 16 vCPUs (Intel Xeon), summing to 45 s.", "Together these used 19 vCPU-minutes."]}}